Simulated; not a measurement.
{"formula": "Sr5Zn2Sn5", "space_group": "C2/m", "property": "relaxed structure and formation energy", "method": {"name": "r²SCAN", "program": "dft", "known_error": "On alloys and other crystals with few anions or none in our tests, it missed measured formation enthalpies by 0.05 eV per atom and volumes by 1.5% on average. Its competing phases and elements may have used any of our builds. Put on one zero, their energies agreed within 0.13 meV per atom in nine of ten, but about one magnetic run in fifty ended in another state."}, "notes": ["A learned potential took the relaxation's first steps, and DFT finished it. No distortion of lower symmetry was looked for, except any that an order of spins or orbitals brings, so the crystal may be unstable against one.", "The values with spin–orbit coupling rest on a further run, with no atom moved. All the others leave it out.", "The hull is built from a list of measured and predicted phases of these elements, in the same method. Most of those were relaxed by a learned potential and then loosely by DFT, which in a few left the potential's cell as it was.", "The states at the Fermi level are averaged over about 0.1 eV.", "A label such as Sr1 counts that element's sites, in the structure's order.", "The formation energy is relative to fcc Sr (ferromagnetic in r²SCAN, unlike the real metal; the moments lower that metal by about 8 meV per Sr atom), hcp Zn and grey Sn.", "Our list of phases has no other structure of this formula, so none was compared.", "r²SCAN puts grey tin, the reference for Sn, about 0.1 eV per atom too far below white tin, the metal (against the real difference in Mehl et al., arXiv:2010.07168). So a metal's formation energy can be about 0.1 eV too high for each Sn atom, as our fit to measured intermetallics also finds, with a wide scatter. That changes its energy above the hull only where elemental Sn is a competing phase."], "structure": {"cell": {"a": 17.185, "b": 4.553, "c": 12.935, "beta": 131.01}, "sites": [["Sr", "2a", 0, 0, 0], ["Sr", "4i", 0.1122, 0, 0.4267], ["Sr", "4i", 0.2011, 0, 0.824], ["Zn", "4i", 0.36, 0, 0.7401], ["Sn", "2d", 0, 0.5, 0.5], ["Sn", "4i", 0.2439, 0, 0.313], ["Sn", "4i", 0.4453, 0, 0.1633]], "relaxed_in": "r²SCAN", "before_relaxation": {"source": "a calculated one from the Alexandria database", "space_group": "C2/m", "cell": {"a": 17.225, "b": 4.605, "c": 12.862, "beta": 130.87}, "sites": [["Sr", "2a", 0, 0, 0], ["Sr", "4i", 0.1125, 0, 0.4259], ["Sr", "4i", 0.2011, 0, 0.8253], ["Zn", "4i", 0.3596, 0, 0.7408], ["Sn", "2d", 0, 0.5, 0.5], ["Sn", "4i", 0.2463, 0, 0.3135], ["Sn", "4i", 0.445, 0, 0.1643]]}}, "values": {"formation_energy_eV_per_atom": -0.6, "energy_above_hull_meV_per_atom": 107, "cohesive_energy_eV_per_atom": 2.95, "band_gap_eV": 0.0, "states_at_fermi_level_per_eV_per_atom": 0.36, "unenhanced_sommerfeld_coefficient_mJ_per_K2_per_mol_of_atoms": 0.84, "density_g_per_cm3": 5.05, "volume_Å3_per_atom": 31.82, "magnetic_order": "none", "formation_energy_with_spin_orbit_eV_per_atom": -0.603, "band_gap_with_spin_orbit_eV": 0.0, "states_at_fermi_level_with_spin_orbit_per_eV_per_atom": 0.36, "dimensions_of_bonding": 3, "is_polar": false, "nearest_neighbours_Å": {"Zn–Sn": 2.69, "Sn–Sn": 3.35, "Sr–Sn": 3.38, "Sr–Zn": 3.38}, "neighbours": {"Sr1": "4 Zn at 3.41 Å and 6 Sn (2 at 3.42 and 4 at 3.62 Å)", "Sr2": "3 Zn (2 at 3.38 and 1 at 3.45 Å), 7 Sn (1 at 3.41, 2 at 3.42 and 4 at 3.49 Å) and 1 Sr at 4.07 Å", "Sr3": "7 Sn at 3.38 to 3.96 Å, 1 Zn at 3.54 Å and 4 Sr (1 at 4.07, 1 at 4.29 and 2 at 4.32 Å)", "Zn": "3 Sn (2 at 2.69 and 1 at 2.70 Å) and 6 Sr at 3.38 to 3.54 Å", "Sn1": "2 Sn at 3.35 Å and 8 Sr (4 at 3.49 and 4 at 3.96 Å) [2 more Sn at 3.81 Å]", "Sn2": "2 Zn at 2.69 Å (116° apart), 1 Sn at 3.35 Å and 6 Sr (2 at 3.38, 1 at 3.41 and 3 at 3.42 Å)", "Sn3": "1 Zn at 2.70 Å and 7 Sr at 3.48 to 3.62 Å"}, "lowest_mixture_of_other_formulas": [{"formula": "SrSn", "space_group": "Cmcm", "share_of_atoms": 0.5, "formation_energy_eV_per_atom": -0.795, "structure_is_from": "the Materials Project"}, {"formula": "SrZnSn", "space_group": "P6_3/mmc", "share_of_atoms": 0.5, "formation_energy_eV_per_atom": -0.62, "structure_is_from": "the Materials Project"}], "energy_above_that_mixture_meV_per_atom": 107}, "notes_on_the_results": {"notes": ["No lower state came from starting with parallel or opposed spins."]}, "run_times": {"relaxation_and_ground_state": ["The learned potential PET-MAD, first guess at the structure, which DFT may not use (12 atoms): 18 s on 4 vCPUs (AMD EPYC).", "r²SCAN single point, 3 runs (12 atoms): from 11 s (80 k-points, light settings) to 22 s (30 k-points, spin-polarised) on 4 vCPUs (Intel Xeon), summing to 46 s.", "r²SCAN single point, 9 runs: from 9 s (12 atoms, 80 k-points, spin-polarised, light settings) to 32 s (24 atoms, 40 k-points, spin-polarised, light settings) on 16 vCPUs, summing to 2.3 min.", "r²SCAN relaxation, 2 runs (12 atoms): 19 s (300 k-points, 4 steps) and 37 s (120 k-points, 5 steps) on 16 vCPUs.", "r²SCAN single point with band energies (12 atoms, 120 k-points, bands at 168 k-points): 59 s on 16 vCPUs (Intel Xeon).", "r²SCAN single point with density of states (12 atoms, 60 k-points, 480-point k-mesh for the density of states): 18 s on 16 vCPUs (AMD EPYC).", "r²SCAN+SOC single point with density of states (12 atoms, 60 k-points, 480-point k-mesh for the density of states): 32 s on 16 vCPUs (AMD EPYC).", "Together these used 85 vCPU-minutes."]}}